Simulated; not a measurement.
{"material": "amorphous SiO₂/largely crystalline HfO₂ with an oxide layer of 50% Ca and 50% U", "family": "dipole layers between amorphous silica and largely crystalline hafnia", "design": {"dopant": "U", "codopant": "Ca", "share": 50}, "added_cations_1e14_per_cm2": {"Ca": 3.63, "U": 3.63}, "method": "Learned potentials made this structure. NEP89 quenched the two films, and PET-MAD relaxed them, and then, with every mass set to 25 u, melted the middle of the stack at 5000 K, held it at 3200 K for 4.5 ps, cooled it to 1400 K in 9 ps and then to 100 K, and relaxed it. r²SCAN at 500 eV (PAW, Γ point, dipole correction) then relaxed it for up to 12 steps, towards 0.12 eV/Å. Atoms tagged 0 stayed where the potentials put them, and those tagged 2 moved as one body. The undoped stacks' and crystalline oxides' values were calculated beforehand in the DFT code, with the same PAW files. A threshold shift is the vacuum step of a blank, which is the same stack with a layer of HfO₂, less this stack's.", "check_against_measurements": "This method missed its check: for six elements, differences between mean shifts were 0.32 V off, where 0.25 was allowed and predicting no change gives 0.44. That supports a large change's direction, and not its size. The other quantities are unchecked. No measured shift was compared for Ca. No measured shift was compared for U.", "limits": "There is no silicon channel, gate metal or fixed charge, and the layer was put at the interface by hand. The potentials have no explicit long-range electrostatics. PET-MAD's energies favour large dipoles more than r²SCAN's do, so it probably exaggerates differences between layers. The slab's free faces can set its gap. The melt's height is fixed by an assumed volume for each oxide, which the added thickness mostly repeats.", "note": "This is one small glass. Its step scatters from glass to glass by 0.6 to 1.2 V, depending on the layer, so only the mean of many is a prediction. A state's shares are as the DFT code divides it among the atoms, and another division would give other shares.", "zero_of_the_shifts": "The blank only adds HfO₂ to HfO₂, which should shift nothing, yet its vacuum step lies 0.26 ± 0.05 V from that of the stack with no layer, for an unknown cause. So the zero of these shifts is unsure by about that much, and those from the blank were mostly more negative than the measured ones.", "threshold_shift_of_all_cells_V": {"mean": -0.321, "standard_error": 0.074, "cells": 124, "mean_from_the_stack_with_no_layer": -0.041}, "r2SCAN": {"vacuum_step_hafnia_less_silica_eV": -0.802, "slab_gap_eV": 1.668, "highest_filled_state_shares": {"O": 0.95, "Si": 0.0, "Hf": 0.05, "U": 0.0, "Ca": 0.0}, "lowest_empty_state_shares": {"O": 0.11, "Si": 0.0, "Hf": 0.01, "U": 0.88, "Ca": 0.0}, "threshold_shift_V": -1.02, "largest_force_left_eV_per_angstrom": 0.736, "dopants": {"Ca": {"effective_coordination_number": 4.8, "oxygen_bond_angstrom": 2.349, "share_of_its_oxygens_on_Si": 0.6, "share_of_its_oxygens_on_Hf": 0.45}, "U": {"effective_coordination_number": 4.5, "oxygen_bond_angstrom": 2.02, "share_of_its_oxygens_on_Si": 0.15, "share_of_its_oxygens_on_Hf": 0.65}}, "Si_O_Si_bridges": 40, "oxygens_on_one_Si": 16, "O_O_bonds": 0}, "structure_from_the_learned_potentials": {"cell_angstrom": [10.5, 10.5, 30.0], "elements": "O O Si O O O O O O Si Si Si Si O O Si O Si O O O Si Si O O Si O O Si O O O O Si O Si Si O O Si O O O O O O O O Si O O O Si O O O O Si Si Si Si O Si Si O O O O O Si O O Hf O O Hf O Hf Hf O O O Hf Hf O O Hf O Hf O Hf O O O Hf O Hf O O O O O Hf O O O O O O O O O O O O O O O O Hf O O Hf Hf O O O Hf O O Hf Hf O O O Hf O O Hf Hf O Hf Hf Hf U O U O O O O O O Ca U O Ca O O O O U O O O O Ca Ca", "tags": "110010010100100011101110111010101001111001101001011001010110000100111010212121212121211122222212111112212222111211112111111211222211222212212122111111111111111111111111", "positions_angstrom": [[1.082, 4.308, 11.917], [4.619, 8.58, 10.129], [0.344, 5.976, 6.416], [9.718, 9.804, 5.605], [3.368, 3.783, 10.436], [4.152, 6.838, 8.103], [7.251, 0.693, 5.489], [9.067, 5.07, 11.593], [0.529, 8.757, 7.723], [8.428, 9.427, 10.978], [0.458, 9.596, 9.095], [3.5, 6.407, 6.676], [6.898, 2.866, 18.292], [6.832, 5.11, 6.966], [0.654, 3.058, 8.148], [5.507, 4.121, 6.834], [7.145, 10.454, 9.959], [1.299, 9.468, 14.176], [7.823, 5.436, 9.373], [6.113, 8.684, 8.108], [3.01, 2.021, 8.53], [4.198, 2.809, 9.355], [7.652, 4.742, 10.848], [4.323, 5.068, 6.219], [1.375, 2.128, 10.592], [0.65, 8.262, 11.553], [6.421, 5.463, 11.608], [5.189, 3.599, 8.342], [1.452, 1.957, 8.983], [5.562, 2.706, 5.962], [3.65, 1.918, 15.635], [8.28, 10.356, 7.692], [8.434, 0.276, 12.002], [6.818, 10.139, 8.375], [4.544, 0.043, 5.572], [2.195, 3.236, 11.429], [5.784, 6.186, 12.928], [7.203, 8.349, 11.238], [9.452, 9.34, 9.709], [5.759, 1.071, 6.126], [3.595, 9.379, 7.723], [5.509, 10.166, 12.149], [7.42, 3.149, 10.895], [9.48, 6.137, 7.346], [5.028, 7.589, 12.479], [8.721, 3.647, 7.696], [3.735, 7.748, 5.714], [1.366, 9.102, 10.346], [0.486, 8.895, 6.089], [0.7, 6.704, 11.117], [10.398, 0.625, 20.885], [1.92, 6.02, 6.894], [4.563, 8.34, 8.527], [9.795, 0.483, 16.612], [1.916, 9.595, 5.644], [6.859, 6.449, 14.063], [0.292, 7.362, 5.52], [5.598, 8.711, 11.447], [9.189, 0.467, 13.528], [8.717, 0.44, 6.221], [3.476, 9.358, 6.095], [0.119, 4.393, 5.937], [10.071, 3.192, 6.931], [0.024, 5.544, 12.03], [9.642, 1.796, 6.219], [0.574, 0.648, 8.719], [1.662, 2.904, 18.272], [5.004, 1.774, 10.254], [2.691, 2.644, 12.857], [8.234, 5.179, 7.833], [6.584, 1.063, 15.688], [5.866, 0.78, 7.722], [6.713, 5.828, 22.984], [5.051, 5.531, 18.937], [4.964, 6.941, 22.694], [8.53, 4.498, 20.441], [6.712, 4.455, 24.457], [3.554, 2.111, 17.751], [1.466, 3.164, 24.085], [0.258, 8.466, 19.248], [3.215, 4.455, 24.455], [6.744, 8.485, 20.407], [8.465, 8.414, 24.08], [0.22, 9.294, 17.206], [1.467, 9.669, 22.498], [0.991, 0.357, 18.408], [1.699, 4.044, 20.302], [8.745, 8.706, 17.142], [3.213, 5.828, 22.982], [3.214, 9.705, 24.456], [10.214, 0.581, 22.98], [10.214, 4.457, 24.457], [3.214, 2.014, 24.511], [6.714, 7.264, 24.509], [5.304, 5.376, 16.866], [1.466, 4.419, 22.501], [1.546, 4.612, 16.924], [10.324, 5.598, 20.838], [9.992, 3.349, 19.621], [6.372, 0.684, 20.802], [3.45, 2.959, 19.958], [8.462, 4.419, 22.502], [8.465, 3.164, 24.084], [0.437, 8.625, 15.265], [10.214, 2.016, 24.509], [3.213, 7.264, 24.507], [4.964, 1.693, 22.694], [10.214, 7.267, 24.508], [6.897, 4.23, 17.448], [6.683, 5.605, 20.908], [9.019, 1.999, 13.831], [8.463, 9.669, 22.496], [8.453, 6.078, 19.081], [3.167, 0.142, 20.724], [1.622, 5.412, 18.9], [3.622, 4.135, 17.12], [8.464, 6.944, 22.693], [5.457, 9.185, 15.704], [2.162, 4.487, 14.947], [6.467, 1.496, 11.494], [3.807, 0.062, 17.716], [9.616, 8.582, 12.023], [6.568, 6.932, 19.251], [6.714, 0.578, 22.984], [4.455, 8.346, 19.226], [6.493, 9.972, 18.158], [10.214, 9.707, 24.45], [1.465, 8.414, 24.081], [4.964, 9.666, 22.5], [1.466, 1.696, 22.694], [10.232, 2.035, 17.946], [1.264, 10.015, 20.28], [4.965, 4.417, 22.499], [6.715, 2.014, 24.51], [6.715, 9.705, 24.456], [4.965, 8.412, 24.083], [6.139, 7.152, 17.318], [8.464, 1.695, 22.693], [3.214, 0.578, 22.985], [10.43, 6.547, 18.934], [1.464, 6.944, 22.692], [4.902, 4.258, 20.435], [10.213, 5.829, 22.985], [4.965, 3.163, 24.082], [4.075, 3.43, 14.276], [6.938, 3.311, 19.898], [3.949, 8.7, 16.8], [5.444, 2.207, 13.137], [1.592, 8.441, 12.887], [3.212, 5.317, 20.94], [5.558, 4.149, 15.24], [8.418, 9.846, 14.464], [8.146, 1.885, 17.986], [4.765, 0.237, 14.199], [5.252, 9.877, 20.077], [2.768, 9.692, 14.814], [2.483, 6.548, 14.054], [0.017, 5.923, 13.591], [0.25, 6.226, 17.007], [0.037, 3.339, 16.449], [3.794, 6.759, 16.005], [7.576, 10.255, 16.518], [4.377, 5.312, 13.271], [2.168, 8.451, 17.449], [5.438, 2.178, 18.248], [0.348, 0.154, 13.575], [8.854, 7.46, 14.263], [0.14, 3.385, 14.173]]}, "structure_after_r2SCAN": {"cell_angstrom": [10.5, 10.5, 30.0], "elements": "O O Si O O O O O O Si Si Si Si O O Si O Si O O O Si Si O O Si O O Si O O O O Si O Si Si O O Si O O O O O O O O Si O O O Si O O O O Si Si Si Si O Si Si O O O O O Si O O Hf O O Hf O Hf Hf O O O Hf Hf O O Hf O Hf O Hf O O O Hf O Hf O O O O O Hf O O O O O O O O O O O O O O O O Hf O O Hf Hf O O O Hf O O Hf Hf O O O Hf O O Hf Hf O Hf Hf Hf U O U O O O O O O Ca U O Ca O O O O U O O O O Ca Ca", "tags": "110010010100100011101110111010101001111001101001011001010110000100111010212121212121211122222212111112212222111211112111111211222211222212212122111111111111111111111111", "positions_angstrom": [[1.379, 4.394, 12.031], [4.687, 8.436, 10.168], [0.344, 5.976, 6.416], [9.718, 9.804, 5.605], [3.45, 3.786, 10.402], [4.152, 6.838, 8.103], [7.251, 0.693, 5.489], [9.457, 4.66, 11.149], [0.529, 8.757, 7.723], [8.613, 9.32, 11.05], [0.458, 9.596, 9.095], [3.5, 6.407, 6.676], [7.514, 2.942, 17.895], [6.832, 5.11, 6.966], [0.654, 3.058, 8.148], [5.507, 4.121, 6.834], [7.125, 10.469, 9.931], [1.611, 9.341, 14.01], [7.792, 5.457, 9.36], [6.113, 8.684, 8.108], [2.999, 2.005, 8.525], [4.208, 2.779, 9.327], [7.87, 4.658, 10.783], [4.323, 5.068, 6.219], [1.392, 2.205, 10.602], [0.791, 8.157, 11.471], [7.025, 5.533, 11.855], [5.189, 3.599, 8.342], [1.445, 1.967, 8.997], [5.562, 2.706, 5.962], [3.928, 1.803, 15.474], [8.28, 10.356, 7.692], [8.628, 0.219, 11.965], [6.818, 10.139, 8.375], [4.544, 0.043, 5.572], [2.325, 3.23, 11.436], [6.113, 6.107, 13.046], [7.339, 8.309, 11.178], [9.471, 9.306, 9.687], [5.759, 1.071, 6.126], [3.595, 9.379, 7.723], [5.627, 10.084, 12.094], [7.378, 3.134, 10.808], [9.48, 6.137, 7.346], [5.349, 7.515, 12.587], [8.721, 3.647, 7.696], [3.735, 7.748, 5.714], [1.424, 9.087, 10.293], [0.486, 8.895, 6.089], [0.774, 6.628, 10.977], [11.055, 0.522, 20.701], [1.92, 6.02, 6.894], [4.563, 8.34, 8.527], [10.364, 0.427, 16.432], [1.916, 9.595, 5.644], [6.938, 6.277, 14.403], [0.292, 7.362, 5.52], [5.74, 8.627, 11.424], [9.529, 0.396, 13.417], [8.717, 0.44, 6.221], [3.476, 9.358, 6.095], [0.119, 4.393, 5.937], [10.071, 3.192, 6.931], [0.136, 5.444, 11.888], [9.642, 1.796, 6.219], [0.574, 0.648, 8.719], [2.262, 2.884, 18.078], [4.984, 1.716, 10.222], [2.894, 2.566, 12.798], [8.234, 5.179, 7.833], [7.057, 1.052, 15.485], [5.866, 0.78, 7.722], [7.389, 5.695, 22.784], [5.724, 5.424, 18.609], [5.64, 6.809, 22.493], [9.193, 4.358, 20.256], [7.387, 4.322, 24.256], [4.135, 2.113, 17.546], [2.141, 3.032, 23.884], [0.848, 8.418, 19.12], [3.89, 4.323, 24.255], [7.292, 8.302, 20.133], [9.14, 8.282, 23.88], [0.709, 9.241, 17.076], [2.142, 9.537, 22.297], [1.57, 0.299, 18.235], [2.371, 3.982, 20.098], [9.207, 8.726, 17.035], [3.888, 5.695, 22.781], [3.889, 9.572, 24.256], [10.89, 0.449, 22.78], [10.89, 4.325, 24.257], [3.89, 1.882, 24.31], [7.39, 7.132, 24.309], [5.96, 5.411, 16.421], [2.141, 4.286, 22.3], [2.082, 4.625, 16.731], [10.998, 5.451, 20.644], [10.611, 3.185, 19.468], [7.049, 0.535, 20.602], [4.136, 2.915, 19.674], [9.138, 4.287, 22.301], [9.14, 3.031, 23.883], [0.779, 8.531, 15.142], [10.89, 1.884, 24.308], [3.889, 7.131, 24.306], [5.64, 1.56, 22.493], [10.89, 7.135, 24.308], [7.587, 4.3, 17.029], [7.33, 5.488, 20.692], [9.414, 1.91, 13.795], [9.138, 9.536, 22.296], [9.146, 5.929, 18.882], [3.826, 0.117, 20.563], [2.271, 5.375, 18.712], [4.168, 4.115, 16.718], [9.139, 6.811, 22.492], [5.953, 9.186, 15.585], [2.488, 4.642, 14.736], [6.521, 1.422, 11.345], [4.342, 0.054, 17.549], [9.783, 8.495, 11.999], [7.284, 6.755, 18.965], [7.389, 0.446, 22.783], [4.837, 8.355, 19.11], [6.917, 9.985, 18.009], [10.889, 9.575, 24.249], [2.141, 8.282, 23.88], [5.639, 9.533, 22.299], [2.141, 1.563, 22.493], [10.847, 1.974, 17.774], [1.926, 9.947, 20.086], [5.641, 4.284, 22.298], [7.39, 1.882, 24.309], [7.39, 9.573, 24.255], [5.64, 8.279, 23.882], [6.746, 7.17, 17.104], [9.139, 1.563, 22.492], [3.889, 0.446, 22.784], [11.091, 6.498, 18.823], [2.139, 6.812, 22.491], [5.577, 4.23, 20.184], [10.889, 5.697, 22.784], [5.641, 3.031, 23.882], [4.322, 3.357, 14.18], [7.586, 3.316, 19.51], [4.507, 8.659, 16.757], [5.597, 2.097, 13.045], [1.81, 8.255, 12.748], [3.885, 5.234, 20.715], [5.977, 3.897, 14.953], [8.801, 9.765, 14.385], [8.724, 1.891, 17.644], [5.049, 0.168, 14.143], [5.844, 9.763, 19.941], [3.119, 9.484, 14.588], [3.141, 6.69, 13.886], [-0.233, 5.81, 13.409], [0.782, 6.233, 16.877], [0.557, 3.354, 16.347], [4.315, 6.767, 15.896], [8.06, 10.33, 16.4], [4.721, 5.213, 13.155], [2.672, 8.418, 17.245], [6.051, 2.282, 17.812], [0.668, 0.008, 13.37], [9.165, 7.389, 14.63], [0.242, 3.565, 14.147]]}, "run_times": ["melt and quench of 2 cells with the learned potential PET-MAD, 64 runs (168 atoms): 3,967 to 7,503 s each on 4 vCPUs (AMD EPYC).", "r²SCAN relaxation, 128 runs (168 atoms): 435 to 2,648 s each on 16 vCPUs (AMD EPYC, Intel Xeon).", "HSE06 single point, 4 runs (168 atoms): 721 to 2,052 s each on 16 vCPUs (AMD EPYC, Intel Xeon)."]}